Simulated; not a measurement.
{"formula": "Ru2GaAs", "space_group": "P4/mmm", "property": "Mössbauer parameters", "of": {"nucleus": "99Ru"}, "method": {"name": "r²SCAN", "program": "dft", "known_error": "In our tests its isomer shifts missed 11 measured ones by 0.06 mm/s on average, of a range of 1.9."}, "notes": ["The parameters are for atoms at rest. Velocities are for the γ ray of 89.4 keV. The coupling is eQVzz, for the excited level's tabulated quadrupole moment Q of +231 mb (Stone, IAEA, INDC(NDS)-0833, 2021).", "The isomer shift is against Ru metal, from the density at the nucleus by a straight line that is fitted to the measured shifts of 11 sites. Four of those are complex ions, which we calculated in salts of our own choice. We haven't compared this nucleus's calculated couplings with measured ones."], "caution": "Some of these results are doubtful; see the notes after them.", "structure": {"cell": {"a": 3.01, "c": 6.052}, "sites": [["Ru", "2g", 0, 0, 0.2558], ["Ga", "1c", 0.5, 0.5, 0], ["As", "1d", 0.5, 0.5, 0.5]], "relaxed_in": "r²SCAN", "starting_structure": "a calculated one from the Alexandria database"}, "values": {"sites": {"Ru": {"isomer_shift_mm_per_s": -0.67, "quadrupole_coupling_mm_per_s": 0.04, "Vzz_1e21_V_per_m2": 0.55, "asymmetry": 0, "Vzz_axis": "along c"}}}, "ground_state": {"method": "r²SCAN", "program": "dft", "energy_above_hull_meV_per_atom": 98, "magnetic_order": "none"}, "notes_on_the_results": {"notes": ["At Ru, a coarser mesh of k-points changes the quadrupole coupling by 0.01 mm/s.", "By Löwdin's projections, Ru's d orbitals hold 7.52 electrons, and dxy + dx²−y² − (dxz + dyz)/2 − dz² is +0.01, with z along the axis of Vzz. These counts move charge from anions to cations, so they compare only between sites with like neighbours, and to about 0.03 electron. A positive imbalance makes Vzz more positive, but uneven p orbitals, which aren't counted, often outweigh it."]}, "run_times": {"this_property": ["r²SCAN single point with electric field gradients (4 atoms, 17,576 k-points): 10 s on 16 vCPUs (AMD EPYC).", "r²SCAN single point with electric field gradients (4 atoms, 7,056 k-points): 27 s on 4 vCPUs (AMD EPYC).", "r²SCAN single point (4 atoms, 3,872 k-points): 19 s on 4 vCPUs (AMD EPYC).", "Together these used 5.7 vCPU-minutes."]}}